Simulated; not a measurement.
{"conductor": "Al3Sc (L12)", "grain_boundary": "asymmetric 51.7° boundary (6 -8 5)/(2 0 -1) (Σ25)", "series": ["Asymmetric high-angle grain boundaries in Al3Sc (L12)", "The asymmetric 51.7° boundary (6 -8 5)/(2 0 -1) (Σ25) in cubic conductors"], "method_of_the_energies": "Plane-wave PAW DFT in our DFT code, at 0 K, without vibrations or spin–orbit coupling. The periodic cell has 348 atoms, and two boundaries about 16 Å apart, which an inversion makes alike. r²SCAN relaxed its atoms (to 0.015 eV/Å, on a coarser mesh, and without the program's test for saddles) and its third vector. The energies are single points on a mesh of 12 k-points in the whole zone, in a single layer along the normal, with a Gaussian smearing of 0.15 eV extrapolated to none, and with the search for lower electronic states on. Those in PBEsol and RPBE are on r²SCAN's structures, scaled evenly to each method's own bulk volume. The plane waves fade out smoothly around 450 eV in r²SCAN, 450 eV in PBEsol and 450 eV in RPBE. The boundary's energy is the excess over the perfect crystal, on the same k-points in the plane, so that much of their error cancels.", "method_of_the_resistance": "Landauer transmission at zero bias between two semi-infinite perfect crystals, from plane-wave PAW DFT in our DFT code, in r²SCAN, PBEsol and LAK (the meta-GGA of Lebeda, Aschebrock and Kümmel), all on one structure. The junction's potential comes from a slab of 504 atoms, with about 15 Å or more of each crystal, k-points that span 38 Å or more, a Gaussian smearing of 0.1 eV and no search for lower electronic states. Each crystal's potential comes from a bulk run of its own. The plane waves fade out smoothly around 330 eV in r²SCAN, 300 eV in PBEsol and 570 eV in LAK. The conductance per area, G, is averaged over the electrons' energies at 300 K, with the atoms at rest, and is summed over 26 inequivalent k-points in r²SCAN, on a fixed mesh of 8×6. With G₁ and G₂ the perfect crystals' ballistic conductances, the specific resistance is 1/G − (1/G₁ + 1/G₂)/2, a formula that takes the arriving electrons' directions to be randomised. 1 fΩ m² is 10⁻¹⁵ Ω m². The junction is one boundary of the periodic cell, cut midway to the next on each side, and not relaxed again. The program's second, refined self-consistent run was left out.", "structure_found_by": "Learned potentials only proposed the structures. 4 independent searches, and one more from their best, made 14,501 trials on the learned NEP89 and PET-MAD-XS, many with annealing, that varied the grains' slide and the boundary's number of atoms, and exchanged unlike atoms, at the crystal's own composition. The learned PET-MAD ranked the best, and another learned potential annealed the lowest again. r²SCAN relaxed 18 candidates, and this is the lowest that ended soundly, as the relaxation's mesh ranked them. No larger repeat was tried, and the search kept the boundary to a layer about 10 Å thick.", "tests": "These tests began from our usual meshes, which have a single layer of k-points along the normal. We tested one randomly drawn high-angle boundary in each of nine conductors, in r²SCAN. Grains about 1.7 times as thick changed the energy by at most 3%. Outside MoSi2, they changed the resistance by 4% in Cu and by under 2% in the rest. In six, 18 Å of each crystal in place of 11, and a finer sum over k-points, each changed the resistance by under 1%. MoSi2's changed by 7% with a longer slab and by 2% with a finer sum. Searches twice as long, from other seeds, changed the energy by at most 1.9% for eight boundaries in elemental metals and eight in compounds, but two of their resistances by 5 and 9%. For one boundary each in CoAl, RhAl, IrAl, NiSi and NiSi2, 22 Å of each crystal in place of 15 changed the resistance by at most 0.4%, though a crystal's potential had strayed by up to 0.5 eV. On 15 ordered grain boundaries in 11 conductors, 25 Å of each crystal in the slab changed the resistance by at most 0.5%. As a second code, SIESTA with TBtrans repeated 21 of our smaller general boundaries and faults in PBEsol, on the same structures and by the same formula. Of those, 9 had guests, and all were drawn at random. Our DFT code's whole resistance differed from SIESTA's by a median 0.9%, and by at most 19%.", "lab_check": "We found no usable measurement of the resistance of a boundary or fault in such a compound. On elemental metals' clean boundaries this method missed its lab check, as in earlier studies, since real polycrystals resisted up to several times as much. These energies haven't been compared with measurements.", "geometry": {"chosen": "At random, from the boundaries with unlike planes on the two sides that fit a small periodic cell, are turned by over 15° and lie over 10° from a symmetric one, leaving out those near Σ3 to Σ11. It stands for a general boundary, but isn't a draw from a real film's.", "lower grain": {"plane": "(6 -8 5)", "along_x": "[-1 -2 -2]"}, "upper grain": {"plane": "(2 0 -1)", "along_x": "[-1 -2 -2]"}, "disorientation_deg": 51.7, "that_smallest_equivalent_rotation's_axis_from_the_boundary's_normal_deg": 59, "sigma": 25, "largest_strain_of_either_grain_in_the_plane_percent": 0.0, "r²SCAN_lattice_constants_A": [4.087, 4.087, 4.087]}, "energy_J_m2": {"r²SCAN": 1.1, "PBEsol": 1.07, "RPBE": 0.92}, "resistance": {"r²SCAN": {"specific_resistance_fOhm_m2": 2.05, "conductance_per_fOhm_m2": 0.2618, "perfect_crystal's_ballistic_conductance_per_fOhm_m2": {"lower grain": 0.554, "upper grain": 0.576}, "percent_of_channels_reflected": {"lower grain": 52.7, "upper grain": 54.6}, "percent_that_must_reflect_for_want_of_a_channel_at_the_same_wavevector_of_this_cell": {"lower grain": 4.0, "upper grain": 8.0}, "change_in_the_resistance_on_every_other_k_point_percent": 3.6}, "PBEsol": {"specific_resistance_fOhm_m2": 2.04, "conductance_per_fOhm_m2": 0.2631, "perfect_crystal's_ballistic_conductance_per_fOhm_m2": {"lower grain": 0.556, "upper grain": 0.578}, "percent_of_channels_reflected": {"lower grain": 52.6, "upper grain": 54.5}, "percent_that_must_reflect_for_want_of_a_channel_at_the_same_wavevector_of_this_cell": {"lower grain": 4.0, "upper grain": 8.0}, "change_in_the_resistance_on_every_other_k_point_percent": 3.8}, "LAK": {"specific_resistance_fOhm_m2": 2.07, "conductance_per_fOhm_m2": 0.2601, "perfect_crystal's_ballistic_conductance_per_fOhm_m2": {"lower grain": 0.553, "upper grain": 0.575}, "percent_of_channels_reflected": {"lower grain": 53.0, "upper grain": 54.8}, "percent_that_must_reflect_for_want_of_a_channel_at_the_same_wavevector_of_this_cell": {"lower grain": 4.0, "upper grain": 7.0}, "change_in_the_resistance_on_every_other_k_point_percent": 3.5}}, "its_range_across_methods_as_percent_of_their_mean": 1.7, "resistivity_that_one_such_boundary_across_a_line_every_10_nm_would_add_uOhm_cm": {"r²SCAN": 20.5, "PBEsol": 20.4, "LAK": 20.7}, "resistance_over_that_of_a_wall_that_scatters_every_electron_at_random": {"r²SCAN": 1.2, "PBEsol": 1.2, "LAK": 1.2}, "copper_by_the_same_methods": {"of": "the same boundary", "specific_resistance_fOhm_m2": {"r²SCAN": 0.184, "PBEsol": 0.184, "LAK": 0.189}, "this_one's_over_that": {"r²SCAN": 11, "PBEsol": 11, "LAK": 11}}, "another_form_of_this_boundary": {"about": "In r²SCAN, the next form, as the relaxation's mesh ranked them.", "energy_J_m2": 1.12, "specific_resistance_fOhm_m2": 1.97}, "the_boundary": {"about": "In r²SCAN, against the perfect crystal with as many atoms. An atom is disturbed if its dozen or so nearest neighbours lie, as a root mean square, over 0.29 Å from their places on either side, where one of the wrong element counts as missing.", "repeat's_area_A2": 186.7, "excess_volume_A3_per_A2": 0.43, "disturbed_atoms_per_nm2": 30.0, "thickness_of_their_layer_A": 7.8, "change_in_pairs_within_3.49_A_per_nm2": {"Al–Al": -8.0, "Al–Sc": -8.6, "Sc–Sc": 1.6}, "shortest_distances_A": {"Al–Al": {"here": 2.53, "in_the_bulk": 2.89}, "Al–Sc": {"here": 2.65, "in_the_bulk": 2.89}, "Sc–Sc": {"here": 3.09, "in_the_bulk": 4.09}}, "roomiest_hole's_distance_to_its_atoms_A": {"here": 2.33, "in_the_bulk": 2.04}}, "structure": {"repeat_in_the_plane_A": [[12.2598, 0.0, 0.0], [-1.3622, 15.2299, 0.0]], "lower_crystal": {"fills_the_heights_below_A": -0.091, "vectors_A": [[-12.2598, 0.0, 0.0], [1.3622, -15.2299, 0.0], [1.3622, 5.6046, 0.3655]], "atoms_A": [["Sc", 1.362, 7.249, -2.01], ["Al", -1.362, 6.457, -2.559], ["Al", -0.681, 7.615, 0.0], ["Al", -0.681, 9.26, -2.376]]}, "atoms_between_A": [["Al", -0.681, 7.615, 0.0], ["Al", 0.0, 0.0, 0.0], ["Al", 0.688, 2.805, 0.201], ["Sc", 0.001, 10.408, 0.203], ["Al", 0.69, 13.211, 0.402], ["Al", 1.366, 5.6, 0.403], ["Sc", 2.728, 0.778, 0.607], ["Al", 2.043, 8.391, 0.609], ["Al", 3.404, 3.585, 0.762], ["Al", 2.723, 11.201, 0.801], ["Sc", 4.091, 6.387, 0.927], ["Al", 3.408, 14.004, 0.958], ["Al", 5.452, 1.566, 1.102], ["Al", 4.758, 9.192, 1.147], ["Al", 6.112, 4.368, 1.241], ["Sc", 5.441, 11.994, 1.304], ["Al", 6.804, 7.204, 1.42], ["Al", 6.115, 14.816, 1.422], ["Sc", 8.176, 2.402, 1.601], ["Al", 7.479, 9.996, 1.621], ["Al", 8.858, 5.194, 1.76], ["Al", 8.173, 12.804, 1.767], ["Al", 10.217, 0.374, 1.963], ["Sc", 9.53, 7.992, 1.967], ["Al", 10.905, 3.194, 2.177], ["Al", 10.216, 10.788, 2.177], ["Sc", 10.911, 13.575, 2.383], ["Al", 11.593, 5.98, 2.387], ["Al", 0.696, 1.158, 2.576], ["Al", 0.009, 8.76, 2.582], ["Sc", 1.357, 3.959, 2.8], ["Al", 0.679, 11.556, 2.802], ["Al", 2.062, 6.752, 2.984], ["Al", 1.382, 14.363, 2.992], ["Al", 3.414, 1.936, 3.195], ["Sc", 2.705, 9.544, 3.208], ["Al", 4.069, 4.732, 3.33], ["Al", 3.408, 12.352, 3.384], ["Al", 4.763, 7.57, 3.544], ["Sc", 4.085, 15.178, 3.579], ["Al", 6.124, 2.739, 3.641], ["Sc", 6.782, 5.543, 3.691], ["Al", 5.416, 10.324, 3.754], ["Al", 6.095, 13.164, 3.77], ["Al", 8.17, 0.772, 3.927], ["Al", 7.464, 8.348, 3.99], ["Sc", 8.148, 11.194, 4.127], ["Al", 8.876, 3.573, 4.155], ["Al", 8.862, 13.955, 4.287], ["Al", 9.542, 6.316, 4.314], ["Sc", 10.907, 1.554, 4.51], ["Al", 10.214, 9.178, 4.511], ["Al", 10.86, 11.954, 4.823], ["Al", 11.573, 4.358, 4.839], ["Al", -0.68, 14.732, 4.953], ["Sc", 0.039, 7.14, 4.997], ["Al", 1.366, 2.317, 5.185], ["Al", 0.659, 9.938, 5.225], ["Sc", 1.327, 12.715, 5.383], ["Al", 2.05, 5.074, 5.403], ["Al", 2.744, 7.932, 5.629], ["Al", 3.421, 0.269, 5.691], ["Sc", 4.122, 3.032, 5.794], ["Al", 4.785, 5.852, 5.885], ["Al", 3.387, 10.714, 5.886], ["Al", 4.078, 13.44, 5.998], ["Al", 6.867, 3.927, 6.002], ["Al", 7.435, 6.595, 6.122], ["Sc", 6.815, 14.285, 6.138], ["Al", 6.169, 11.549, 6.231], ["Al", 8.194, 9.502, 6.381], ["Al", 8.75, 1.949, 6.429], ["Sc", 5.454, 8.645, 6.453], ["Al", 10.045, 7.551, 6.611], ["Al", 9.447, 15.08, 6.724], ["Al", 5.989, 0.813, 6.836], ["Al", 8.862, 12.375, 6.878], ["Sc", 9.503, 4.78, 6.906], ["Al", 11.478, 2.721, 7.156], ["Sc", 10.82, 10.285, 7.183], ["Sc", 1.191, 0.662, 7.486], ["Al", -0.79, 13.082, 7.577], ["Al", -0.026, 5.43, 7.639], ["Al", 0.653, 8.397, 7.67], ["Al", 1.894, 3.441, 7.837], ["Al", 1.27, 11.148, 7.848], ["Sc", 2.8, 6.214, 7.879], ["Al", 2.145, 13.837, 7.975], ["Al", 5.784, 3.317, 8.224], ["Al", 4.904, 10.845, 8.31], ["Al", 7.861, 7.716, 8.35], ["Al", 8.612, 0.286, 8.444], ["Al", 3.112, 8.987, 8.715], ["Al", 5.687, 6.018, 8.781], ["Sc", 5.085, 13.666, 8.901], ["Sc", 3.837, 1.36, 8.917], ["Sc", 7.744, 10.563, 8.959], ["Al", 8.583, 2.907, 9.047], ["Sc", 10.604, 7.441, 9.207], ["Al", 9.905, 15.165, 9.241], ["Al", 5.689, 8.667, 9.789], ["Al", 3.671, 4.17, 9.845], ["Al", 2.978, 11.822, 9.845], ["Al", 8.532, 5.543, 9.86], ["Al", 7.853, 13.297, 9.862], ["Al", 11.267, 2.574, 9.872], ["Al", 6.49, 1.132, 9.96], ["Al", 0.367, 14.736, 9.965], ["Al", 0.976, 6.957, 10.018], ["Al", 10.408, 10.147, 10.047], ["Sc", 0.929, 9.865, 10.594], ["Al", 1.653, 2.241, 10.626], ["Al", 11.253, 5.253, 10.799], ["Sc", 10.553, 12.901, 10.805], ["Al", 5.764, 11.5, 10.81], ["Al", 3.072, 14.487, 10.819], ["Sc", 3.707, 6.874, 10.854], ["Sc", 6.451, 3.834, 10.885], ["Al", 8.483, 8.399, 10.894], ["Sc", 9.192, 0.78, 11.028], ["Al", 3.679, 9.637, 11.622], ["Al", 6.445, 6.561, 11.683], ["Al", 1.004, 12.632, 11.697], ["Al", 1.695, 4.972, 11.703], ["Al", 4.381, 2.013, 11.711], ["Al", 8.474, 11.139, 11.73], ["Al", 5.78, 14.171, 11.741], ["Al", 9.188, 3.51, 11.784], ["Al", 11.95, 0.441, 11.796], ["Al", 11.222, 8.079, 11.803], ["Sc", 6.41, 9.303, 12.616], ["Al", 11.233, 10.81, 12.625], ["Al", 1.673, 7.795, 12.631], ["Sc", 3.723, 12.348, 12.641], ["Al", 4.39, 4.74, 12.642], ["Sc", 11.926, 3.177, 12.643], ["Sc", 9.162, 6.237, 12.663], ["Sc", 2.39, 0.157, 12.677], ["Al", 8.512, 13.833, 12.685], ["Al", 7.115, 1.698, 12.701], ["Al", 1.672, 10.507, 13.518], ["Al", 2.362, 2.904, 13.558], ["Al", 4.397, 7.48, 13.561], ["Al", -0.354, 5.931, 13.561], ["Al", 3.737, 15.092, 13.571], ["Al", 6.448, 12.041, 13.576], ["Al", -1.025, 13.539, 13.576], ["Al", 9.161, 8.991, 13.587], ["Al", 7.127, 4.435, 13.6], ["Al", 9.882, 1.391, 13.64], ["Al", 4.389, 10.21, 14.462], ["Al", 1.678, 13.245, 14.471], ["Sc", 5.07, 2.609, 14.485], ["Al", 7.122, 7.164, 14.486], ["Sc", 2.37, 5.65, 14.498], ["Sc", 9.177, 11.727, 14.5], ["Sc", -0.363, 8.685, 14.502], ["Al", 0.342, 1.078, 14.507], ["Sc", 6.462, 14.779, 14.507], ["Al", 9.866, 4.122, 14.508], ["Al", -0.36, 11.428, 15.392], ["Al", 2.359, 8.388, 15.392], ["Al", 4.401, 12.955, 15.4], ["Al", 7.128, 9.903, 15.399], ["Al", 0.324, 3.82, 15.408], ["Al", 9.856, 6.852, 15.411], ["Al", 3.054, 0.767, 15.412], ["Al", 5.093, 5.343, 15.416], ["Al", 9.182, 14.468, 15.427], ["Al", 7.81, 2.295, 15.439], ["Sc", 2.355, 11.125, 16.301], ["Sc", 5.08, 8.082, 16.304], ["Al", 5.769, 0.468, 16.321], ["Al", 3.048, 3.511, 16.325], ["Al", 0.321, 6.557, 16.327], ["Sc", -0.36, 14.171, 16.327], ["Al", 9.853, 9.602, 16.329], ["Al", 7.132, 12.645, 16.333], ["Sc", 7.821, 5.031, 16.351], ["Sc", 10.546, 1.988, 16.353]], "upper_crystal": {"fills_the_heights_above_A": 16.784, "vectors_A": [[-2.7244, 3.046, 0.0], [-6.811, -6.092, 0.0], [2.7244, 2.4368, 1.8276]], "atoms_A": [["Sc", 2.364, 5.643, 14.5], ["Al", -0.36, 5.947, 13.586], ["Al", 0.321, 3.815, 15.413], ["Al", 0.321, 6.557, 16.327]]}}, "run_times": ["r²SCAN relaxation of the bulk, in our DFT code (4 atoms): 6 s on 16 vCPUs (AMD EPYC).", "search for the boundary's low forms, on the learned potentials NEP89, PET-MAD-XS and PET-MAD, 5 runs: 8,326 to 8,366 s each on 32 vCPUs (AMD EPYC).", "anneals by molecular dynamics, and relaxations with a learned potential, and not DFT, 3 runs (328 to 352 atoms): 619 to 820 s each on one shared H100.", "r²SCAN relaxation of a form of the boundary, in our DFT code, 18 runs (324 to 352 atoms): 12 to 19 s each on one H100.", "r²SCAN single points of the grains' perfect crystals, in our DFT code, 2 runs (4 atoms): 7 to 15 s each on one H100.", "r²SCAN single point of the bicrystal, in our DFT code, 2 runs (324 to 348 atoms): 53 to 67 s each on one H100.", "PBEsol relaxation of the bulk, in our DFT code (4 atoms): 6 s on 16 vCPUs (AMD EPYC).", "PBEsol single point of the bicrystal, in our DFT code (348 atoms): 30 s on one H100.", "PBEsol single points of the grains' perfect crystals, in our DFT code (4 atoms): 11 s on one H100.", "RPBE relaxation of the bulk, in our DFT code (4 atoms): 6 s on 16 vCPUs (AMD EPYC).", "RPBE single point of the bicrystal, in our DFT code (348 atoms): 33 s on one H100.", "RPBE single points of the grains' perfect crystals, in our DFT code (4 atoms): 11 s on one H100.", "r²SCAN transmission in our DFT code, 2 runs (492 to 504 atoms): 203 to 204 s each on one H100.", "PBEsol transmission in our DFT code (504 atoms): 178 s on one H100.", "LAK transmission in our DFT code (504 atoms): 805 s on one H100."]}